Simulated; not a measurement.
{"material": "amorphous Y₀.₉Nb₀.₁O₁.₆ on monolayer WSe₂", "family": "amorphous insulators on monolayer channels", "design": {"channel": "WSe2", "host": "Y", "guest": "Nb", "share": 0.1, "nitrogen": 0}, "what": "one periodic stack of amorphous Y₀.₉Nb₀.₁O₁.₆ and monolayer WSe₂, with two interfaces", "formula": "Nb4W12Y40H8O74Se24", "method": "A stack is periodic, with one perfect trigonal prismatic sheet of 12 formula units between the two faces of a film of the insulator. The film was melted and quenched alone by the learned potential PET-MAD, with every mass set to 25 u, and four hydrogens on each face, which extra anions balance (two H₂O in an oxide). Restraints kept it within 21 Å, the anions apart, and each hydrogen on an anion near its face. That potential, with D3's dispersion, laid the sheet on the film and set the stack's height. Then r²SCAN+rVV10 relaxed its atoms for up to about eight steps at Γ, and r²SCAN at one other k-point lined up the sheet and the film's middle by the potentials at their atoms. The insulator's edges are medians over 6 cells of the glass alone, which PET-MAD quenched and r²SCAN relaxed. They are from PBE0 with 1/ε∞ of exact exchange, in one snapshot of PET-MAD's zero-point and 300 K vibrations. The sheet is cut from the 2H crystal, as r²SCAN+rVV10 relaxes that. Its edges are the free sheet's in HSE06, each moved as spin–orbit coupling moves r²SCAN's. The code is our DFT code, but for the crystal, the spin–orbit shifts and the glass's ε∞, which are VASP's.", "check_against_measurements": {"summary": "This method failed its check, against 20 barriers for holes by photoemission on MoS₂ and WS₂ of one or more layers. A change of insulator was 1.31 eV off (root mean square), where 0.5 was allowed and predicting no change gives 1.28. The values were 1.0 eV off, and the worst, one each of TiO₂ and ZnO, 2.5 eV. Three changes of channel on silica were 0.95 eV off, against 0.57. Six conduction edges by internal photoemission were from 0.4 eV too low to 1.4 eV too high. These figures are from before hydrogen was tethered to the anions in the melt. The channel's gap, which the barrier for electrons subtracts, is unchecked, as are the density, the permittivity and the bonds.", "properties": {}}, "caveats": ["The barriers rest on the dipoles of the film's faces, which the potential and the assumed amount of hydrogen set, and the standard errors leave that out. The potential feels no long-range field, and nothing keeps a film unpolarised. So a stack's barriers are for the film's middle, between faces whose own can differ by 2 eV. An insulator that is grown on a sheet may meet it quite differently, and its screening of the sheet's gap isn't included.", "A stack has a gap if r²SCAN gives it over 0.3 eV at its one k-point. The others are averaged in, and the mean is unsound if they are the majority.", "By our own rule, a cell is partly crystallised if its cations' strongest Bragg peak is over half a perfect crystal's. Glassy ones have 0.15 to 0.4 of it, and some lie between.", "The hybrid's gaps of these glasses can miss those of real films by about 2 eV either way. Silica's is 9.9 eV against a measured 8.9 (Afanas'ev and Stesmans, 2000).", "The quick quench leaves defects in some films, such as molecules of water, or silicon with under four anions."], "this_stack": {"electron_barrier_ev": 2.901, "hole_barrier_ev": 1.032, "r2scan_gap_at_one_k_point_ev": 1.732}, "mean_of_all_stacks": {"electron_barrier_ev": 2.531, "hole_barrier_ev": 1.403, "percent_with_a_gap": 100.0}, "partly_crystallised": false, "strongest_bragg_peak_of_the_cations": 0.359, "closest_pair_across_without_hydrogen": {"atoms": "Se–Y", "angstrom": 3.05}, "hydrogens_on_no_anion": 0, "oxygens_with_two_or_more_hydrogens": 0, "quench_ps": 14.4, "structure_from_learned_potential": {"lattice_angstrom": [[11.424, 0.0, 0.0], [-5.712, 9.894, 0.0], [0.0, 0.0, 23.501]], "sites_fractional": [["W", 0.1867, 0.6859, 0.0748], ["Se", 0.8505, 0.3537, 0.0039], ["Se", 0.8518, 0.3519, 0.1451], ["W", 0.3532, 0.0217, 0.0756], ["Se", 0.0181, 0.6857, 0.0045], ["Se", 0.0196, 0.6883, 0.1436], ["W", 0.1826, 0.1848, 0.0742], ["Se", 0.8497, 0.852, 0.0032], ["Se", 0.852, 0.8553, 0.1455], ["W", 0.3505, 0.5206, 0.0749], ["Se", 0.0181, 0.1866, 0.0029], ["Se", 0.016, 0.1862, 0.1443], ["W", 0.5186, 0.8539, 0.0759], ["Se", 0.1858, 0.5202, 0.0032], ["Se", 0.1841, 0.5189, 0.1459], ["W", 0.5196, 0.3529, 0.0762], ["Se", 0.1858, 0.0199, 0.0036], ["Se", 0.1835, 0.0181, 0.1443], ["W", 0.6853, 0.6875, 0.0756], ["Se", 0.3529, 0.3522, 0.0057], ["Se", 0.3496, 0.3524, 0.1447], ["W", 0.8506, 0.0195, 0.0739], ["Se", 0.5183, 0.6869, 0.0048], ["Se", 0.5175, 0.6866, 0.1459], ["W", 0.6836, 0.1866, 0.0752], ["Se", 0.3525, 0.8549, 0.0056], ["Se", 0.3517, 0.8535, 0.1464], ["W", 0.8502, 0.5189, 0.0756], ["Se", 0.5182, 0.1881, 0.0047], ["Se", 0.5185, 0.1864, 0.1472], ["W", 0.0168, 0.8543, 0.0738], ["Se", 0.685, 0.5202, 0.0052], ["Se", 0.6844, 0.5205, 0.1468], ["W", 0.0185, 0.3538, 0.074], ["Se", 0.6826, 0.0198, 0.0039], ["Se", 0.6856, 0.0207, 0.146], ["Y", 0.5698, 0.1091, 0.7576], ["O", 0.0125, 0.3962, 0.5195], ["O", 0.7905, 0.1012, 0.5799], ["Y", 0.7236, 0.9585, 0.7952], ["Y", 0.7548, 0.7696, 0.6984], ["O", 0.406, 0.0563, 0.3791], ["O", 0.7054, 0.0614, 0.7033], ["O", 0.5152, 0.2745, 0.3024], ["O", 0.9027, 0.9788, 0.749], ["O", 0.8911, 0.4316, 0.7347], ["Y", 0.8543, 0.9553, 0.5402], ["Y", 0.5918, 0.0481, 0.6158], ["O", 0.8286, 0.7358, 0.4317], ["O", 0.0981, 0.8523, 0.7881], ["O", 0.1393, 0.2775, 0.7383], ["Y", 0.0007, 0.4858, 0.3417], ["O", 0.3607, 0.428, 0.5573], ["O", 0.6066, 0.4859, 0.5169], ["O", 0.8968, 0.5572, 0.8678], ["O", 0.0072, 0.3384, 0.2781], ["Y", 0.297, 0.8097, 0.5715], ["Y", 0.8447, 0.3607, 0.8226], ["O", 0.6322, 0.2186, 0.5427], ["O", 0.8621, 0.6642, 0.7052], ["Y", 0.6664, 0.494, 0.2946], ["Y", 0.9067, 0.1107, 0.6648], ["O", 0.0461, 0.8426, 0.3633], ["O", 0.53, 0.458, 0.7639], ["O", 0.216, 0.2336, 0.3662], ["O", 0.3357, 0.5396, 0.7749], ["O", 0.3568, 0.1977, 0.5173], ["Y", 0.3006, 0.1188, 0.3164], ["O", 0.1383, 0.6662, 0.2998], ["Y", 0.0979, 0.4573, 0.7181], ["O", 0.3548, 0.2524, 0.6447], ["Nb", 0.0705, 0.176, 0.4201], ["O", 0.8245, 0.9009, 0.6305], ["Y", 0.7185, 0.5013, 0.4403], ["Y", 0.4516, 0.0889, 0.481], ["O", 0.6473, 0.3152, 0.7905], ["Nb", 0.348, 0.0903, 0.6765], ["Y", 0.5372, 0.8096, 0.4769], ["Y", 0.7107, 0.4453, 0.7107], ["O", 0.1531, 0.9893, 0.6763], ["Y", 0.1234, 0.0525, 0.7728], ["O", 0.2434, 0.9313, 0.2802], ["O", 0.0541, 0.135, 0.5869], ["O", 0.7655, 0.4081, 0.3632], ["O", 0.1003, 0.6793, 0.6163], ["O", 0.4388, 0.5148, 0.2735], ["Y", 0.5305, 0.6185, 0.8262], ["O", 0.4903, 0.1095, 0.8674], ["O", 0.1845, 0.6758, 0.7403], ["Y", 0.406, 0.3853, 0.4714], ["O", 0.2749, 0.7585, 0.8848], ["O", 0.4982, 0.9447, 0.5255], ["O", 0.9672, 0.8393, 0.5464], ["Y", 0.1964, 0.3719, 0.8304], ["O", 0.5373, 0.2981, 0.4279], ["O", 0.1049, 0.6403, 0.417], ["Y", 0.5342, 0.3239, 0.5848], ["O", 0.8842, 0.5749, 0.5077], ["O", 0.6078, 0.5455, 0.3698], ["O", 0.9982, 0.3454, 0.6396], ["O", 0.0628, 0.4505, 0.8211], ["Y", 0.1732, 0.0396, 0.5592], ["O", 0.2324, 0.9045, 0.4972], ["Y", 0.4768, 0.8979, 0.8815], ["O", 0.1797, 0.3206, 0.4703], ["O", 0.7532, 0.9938, 0.4661], ["O", 0.7395, 0.1422, 0.8287], ["O", 0.654, 0.1452, 0.4272], ["O", 0.565, 0.2149, 0.6699], ["O", 0.3616, 0.5004, 0.8885], ["O", 0.677, 0.1422, 0.3163], ["Y", 0.2084, 0.3648, 0.2924], ["O", 0.6872, 0.8257, 0.3574], ["Y", 0.3675, 0.4136, 0.7042], ["O", 0.3231, 0.662, 0.5252], ["O", 0.4603, 0.8134, 0.6301], ["O", 0.3584, 0.0295, 0.5976], ["Y", 0.2698, 0.8228, 0.3618], ["O", 0.3622, 0.1511, 0.7546], ["Y", 0.478, 0.6416, 0.358], ["O", 0.8295, 0.7285, 0.2934], ["Y", 0.4595, 0.2863, 0.8315], ["O", 0.7519, 0.4652, 0.6153], ["O", 0.2875, 0.5232, 0.6558], ["O", 0.3899, 0.954, 0.7003], ["Nb", 0.8586, 0.8259, 0.3624], ["O", 0.8772, 0.5276, 0.2647], ["O", 0.4235, 0.5803, 0.4427], ["Y", 0.1154, 0.6854, 0.8292], ["O", 0.5911, 0.4845, 0.8797], ["Y", 0.9423, 0.4845, 0.5869], ["Y", 0.4642, 0.6299, 0.5922], ["O", 0.1882, 0.1774, 0.2552], ["Y", 0.1485, 0.3497, 0.5763], ["O", 0.2336, 0.2024, 0.8412], ["O", 0.6204, 0.8213, 0.8686], ["O", 0.9424, 0.2353, 0.4103], ["O", 0.4443, 0.8099, 0.3891], ["O", 0.9383, 0.0203, 0.3615], ["Y", 0.4043, 0.7588, 0.7216], ["Y", 0.0773, 0.7694, 0.6991], ["O", 0.4958, 0.9068, 0.7921], ["Y", 0.7983, 0.2028, 0.5001], ["O", 0.5975, 0.7572, 0.7508], ["Y", 0.0285, 0.7698, 0.4671], ["O", 0.0464, 0.0435, 0.471], ["Nb", 0.5998, 0.2176, 0.363], ["O", 0.5945, 0.5789, 0.6454], ["Y", 0.7476, 0.0405, 0.3752], ["Y", 0.7681, 0.6474, 0.57], ["Y", 0.2012, 0.5298, 0.4559], ["O", 0.2167, 0.4954, 0.3584], ["Y", 0.0414, 0.768, 0.2691], ["O", 0.6522, 0.7553, 0.5378], ["H", 0.1718, 0.1441, 0.2168], ["H", 0.9298, 0.2727, 0.2572], ["H", 0.4525, 0.5594, 0.237], ["H", 0.8846, 0.4772, 0.2332], ["H", 0.5887, 0.1559, 0.8687], ["H", 0.393, 0.4726, 0.9209], ["H", 0.8847, 0.5827, 0.9053], ["H", 0.6841, 0.508, 0.8735]]}, "structure_after_r2scan": {"lattice_angstrom": [[11.424, 0.0, 0.0], [-5.712, 9.894, 0.0], [0.0, 0.0, 23.501]], "sites_fractional": [["W", 0.2192, 0.6963, 0.0745], ["Se", 0.8851, 0.3641, 0.0029], ["Se", 0.886, 0.3626, 0.1446], ["W", 0.3873, 0.0322, 0.0745], ["Se", 0.053, 0.6958, 0.0026], ["Se", 0.0537, 0.699, 0.1447], ["W", 0.218, 0.1957, 0.0734], ["Se", 0.8848, 0.8625, 0.0019], ["Se", 0.8869, 0.8655, 0.1442], ["W", 0.3856, 0.5309, 0.074], ["Se", 0.053, 0.1982, 0.0017], ["Se", 0.0505, 0.1969, 0.1435], ["W", 0.5541, 0.8633, 0.0748], ["Se", 0.22, 0.5324, 0.0023], ["Se", 0.2186, 0.5293, 0.1457], ["W", 0.5542, 0.3634, 0.0744], ["Se", 0.2208, 0.0304, 0.0019], ["Se", 0.2183, 0.0289, 0.1441], ["W", 0.7188, 0.697, 0.0742], ["Se", 0.3871, 0.3627, 0.004], ["Se", 0.386, 0.3628, 0.1442], ["W", 0.885, 0.0305, 0.0726], ["Se", 0.5524, 0.6963, 0.0027], ["Se", 0.5526, 0.6962, 0.1458], ["W", 0.7184, 0.196, 0.0742], ["Se", 0.3865, 0.864, 0.0052], ["Se", 0.3867, 0.8641, 0.1457], ["W", 0.8861, 0.5308, 0.0747], ["Se", 0.5534, 0.1979, 0.003], ["Se", 0.5534, 0.197, 0.1461], ["W", 0.0528, 0.8638, 0.0728], ["Se", 0.7202, 0.5308, 0.0035], ["Se", 0.7186, 0.5306, 0.1457], ["W", 0.0534, 0.365, 0.0733], ["Se", 0.7171, 0.0297, 0.0021], ["Se", 0.7205, 0.0305, 0.1453], ["Y", 0.555, 0.1027, 0.7543], ["O", 0.0065, 0.3924, 0.5209], ["O", 0.7794, 0.0935, 0.5805], ["Y", 0.7072, 0.9528, 0.7956], ["Y", 0.7476, 0.7686, 0.7003], ["O", 0.4255, 0.0702, 0.3749], ["O", 0.6895, 0.0539, 0.7023], ["O", 0.5379, 0.2913, 0.2972], ["O", 0.8875, 0.9733, 0.7495], ["O", 0.8836, 0.4399, 0.7343], ["Y", 0.8425, 0.9455, 0.5409], ["Y", 0.5782, 0.0392, 0.6132], ["O", 0.8081, 0.7427, 0.4431], ["O", 0.076, 0.8403, 0.7847], ["O", 0.1292, 0.2715, 0.7378], ["Y", 0.007, 0.5093, 0.3458], ["O", 0.3518, 0.4229, 0.5588], ["O", 0.5971, 0.4809, 0.5188], ["O", 0.883, 0.5495, 0.8674], ["O", 0.9836, 0.3436, 0.2794], ["Y", 0.2874, 0.8035, 0.5641], ["Y", 0.8302, 0.3563, 0.8203], ["O", 0.6221, 0.2117, 0.5422], ["O", 0.8547, 0.6631, 0.6898], ["Y", 0.6886, 0.5083, 0.2923], ["Y", 0.8933, 0.1053, 0.6643], ["O", 0.9959, 0.792, 0.369], ["O", 0.5181, 0.4554, 0.7653], ["O", 0.2028, 0.2261, 0.3676], ["O", 0.3207, 0.5328, 0.7746], ["O", 0.3529, 0.1903, 0.5162], ["Y", 0.3236, 0.154, 0.3189], ["O", 0.1473, 0.6906, 0.3061], ["Y", 0.0885, 0.4529, 0.7181], ["O", 0.3369, 0.2427, 0.6418], ["Nb", 0.0591, 0.1595, 0.4226], ["O", 0.8093, 0.894, 0.6316], ["Y", 0.711, 0.5076, 0.4425], ["Y", 0.452, 0.0906, 0.4765], ["O", 0.6338, 0.3095, 0.787], ["Nb", 0.3334, 0.0831, 0.6748], ["Y", 0.5319, 0.8016, 0.4757], ["Y", 0.6997, 0.444, 0.708], ["O", 0.138, 0.9848, 0.6768], ["Y", 0.1099, 0.0463, 0.7713], ["O", 0.2217, 0.9546, 0.2948], ["O", 0.0421, 0.1306, 0.5878], ["O", 0.7709, 0.4237, 0.3638], ["O", 0.0974, 0.6722, 0.6136], ["O", 0.3963, 0.4999, 0.2784], ["Y", 0.5122, 0.6119, 0.8257], ["O", 0.481, 0.1078, 0.8676], ["O", 0.1736, 0.6706, 0.7398], ["Y", 0.3939, 0.378, 0.4733], ["O", 0.2519, 0.7555, 0.8862], ["O", 0.4905, 0.9408, 0.5225], ["O", 0.9671, 0.8364, 0.5521], ["Y", 0.182, 0.3642, 0.8296], ["O", 0.5277, 0.3119, 0.4202], ["O", 0.094, 0.6336, 0.424], ["Y", 0.5235, 0.3176, 0.5842], ["O", 0.8724, 0.5712, 0.5103], ["O", 0.6471, 0.5922, 0.3641], ["O", 0.9861, 0.3387, 0.6405], ["O", 0.0482, 0.4428, 0.8199], ["Y", 0.1634, 0.0417, 0.5599], ["O", 0.2338, 0.8991, 0.4801], ["Y", 0.4547, 0.8929, 0.8786], ["O", 0.1679, 0.3074, 0.4728], ["O", 0.7448, 0.9928, 0.4678], ["O", 0.7234, 0.1377, 0.8279], ["O", 0.6616, 0.1622, 0.4269], ["O", 0.5467, 0.2046, 0.6676], ["O", 0.3449, 0.4907, 0.8896], ["O", 0.7005, 0.1624, 0.3153], ["Y", 0.173, 0.3487, 0.2975], ["O", 0.6619, 0.8286, 0.36], ["Y", 0.3566, 0.405, 0.7041], ["O", 0.3242, 0.6551, 0.5237], ["O", 0.4447, 0.8081, 0.6276], ["O", 0.3351, 0.0121, 0.5964], ["Y", 0.2576, 0.8372, 0.3748], ["O", 0.348, 0.1478, 0.7527], ["Y", 0.4563, 0.6431, 0.3549], ["O", 0.821, 0.7405, 0.287], ["Y", 0.4469, 0.2793, 0.8301], ["O", 0.7392, 0.4513, 0.6146], ["O", 0.2776, 0.5176, 0.657], ["O", 0.3711, 0.9452, 0.6999], ["Nb", 0.8168, 0.7957, 0.3658], ["O", 0.8909, 0.5455, 0.2622], ["O", 0.421, 0.5695, 0.4377], ["Y", 0.0977, 0.6776, 0.8269], ["O", 0.5718, 0.4759, 0.8827], ["Y", 0.9333, 0.4796, 0.5872], ["Y", 0.456, 0.6251, 0.5936], ["O", 0.2197, 0.2089, 0.2503], ["Y", 0.1402, 0.3461, 0.5784], ["O", 0.2217, 0.1965, 0.8404], ["O", 0.5987, 0.8161, 0.8689], ["O", 0.9395, 0.2273, 0.4126], ["O", 0.4139, 0.7933, 0.395], ["O", 0.9225, 0.9992, 0.368], ["Y", 0.3908, 0.7526, 0.7192], ["Y", 0.0717, 0.7656, 0.6946], ["O", 0.4797, 0.9007, 0.7902], ["Y", 0.7946, 0.2012, 0.5019], ["O", 0.5839, 0.7516, 0.7508], ["Y", 0.0129, 0.7676, 0.4687], ["O", 0.04, 0.0297, 0.4748], ["Nb", 0.6147, 0.231, 0.3603], ["O", 0.5812, 0.566, 0.6481], ["Y", 0.75, 0.0451, 0.3768], ["Y", 0.7618, 0.6421, 0.5752], ["Y", 0.1935, 0.5225, 0.4564], ["O", 0.199, 0.4904, 0.3609], ["Y", 0.0355, 0.7821, 0.2759], ["O", 0.6428, 0.7488, 0.5404], ["H", 0.1772, 0.1355, 0.2239], ["H", 0.89, 0.2733, 0.2756], ["H", 0.4192, 0.5086, 0.2385], ["H", 0.9102, 0.4855, 0.2403], ["H", 0.5792, 0.1469, 0.8648], ["H", 0.3913, 0.463, 0.9159], ["H", 0.8674, 0.5813, 0.903], ["H", 0.6654, 0.5006, 0.8768]]}, "definitions": "The barrier for holes is the channel's valence edge less the insulator's, and that for electrons is the insulator's conduction edge less the channel's. By our own rule, the glass's valence edge passes over one filled level for every 20 anions, which in oxides usually puts it 0.2 to 0.7 eV under the highest, and with nitrogen can put it further. Its conduction edge passes over up to as many empty levels that are spread over fewer than ten atoms.", "run_times": ["r²SCAN and HSE06 on the channel in our DFT code, 2 runs (3 to 12 atoms): 24 to 45 s each on 16 vCPUs (AMD EPYC, Intel Xeon).", "melt, quench and vibrations of the glass with PET-MAD, 6 runs (99 atoms): 1,892 to 1,961 s each on 4 vCPUs (AMD EPYC).", "r²SCAN relaxation of the glass in our DFT code, 6 runs (99 atoms): 139 to 394 s each on 16 vCPUs (AMD EPYC).", "levels of the glass in our DFT code, once with HSE06 and twice with dielectric-dependent PBE0, 6 runs (99 atoms): 186 to 513 s each on 16 vCPUs (AMD EPYC).", "melt and quench of the film with PET-MAD, 16 runs (126 atoms): 1,921 to 4,593 s each on 4 vCPUs (AMD EPYC).", "relaxation of the sheet on the film with PET-MAD and D3, 16 runs (162 atoms): 393 to 769 s each on 4 vCPUs (AMD EPYC, Intel Xeon).", "r²SCAN+rVV10 relaxation of the stack in our DFT code, 15 runs (162 atoms): 89 to 144 s each on 16 vCPUs (AMD EPYC, Intel Xeon).", "r²SCAN+rVV10 relaxation of the stack in our DFT code, with no result as it stopped with an error, 2 runs: 157 to 203 s each on 16 vCPUs (AMD EPYC)."]}